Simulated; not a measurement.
{"subject": "Diffusion of one Ru adatom on one layer of pseudomorphic Pd on Mo(110)", "series": ["Adatoms on one layer of pseudomorphic Pd on Mo(110), in which the adatom changes", "Ru adatoms on Mo(110), with a pseudomorphic cap beneath them, in which the cap changes"], "substrate": "The cell has Mo₄₈Pd₁₆ and one adatom, in 10.89 × 10.89 Å at 109°, and is 22.2 Å high. It was cut from the bcc crystal (a = 3.143 Å in r²SCAN+rVV10), with close-packed rows along x, and its lowest 32 atoms are held. The added element's arrangement is a chosen model, begun on the sites that continue the metal's own stacking, and wasn't compared with others, such as mixed, clustered or misfitted ones. The clean slab was relaxed in each semilocal method, also from one random shake, after which it distorted by up to 0.52 Å in r²SCAN+rVV10 (which lowers the cell by 1.13 eV). Each method keeps its own lowest structure, and the others' began from r²SCAN+rVV10's. No other reconstruction was tried, whatever the real face does.", "method": {"r²SCAN+rVV10": "Plane-wave PAW in the DFT code, with a cutoff of 450 eV (the middle of a smooth one), 3 × 3 k-points centred on Γ, Gaussian smearing of 0.15 eV extrapolated to zero, and a dipole correction. Spin is collinear, with a free moment. Each site and saddle is converged to 0.03 eV/Å on DFT's own forces, and each saddle's DFT curvature along its path is negative or nearly zero, unless a doubt says otherwise. Forces had an SCF tolerance of 1e-6 eV an atom, which is looser than the default. Each energy had the default, and the program's search for lower electronic states.", "PBEsol": "Converged in the same way at its own lattice constant (-0.4%), with a cutoff of 420 eV. Its points began at r²SCAN+rVV10's, and it had no search of its own for other sites or paths.", "RPBE": "Converged in the same way at its own lattice constant (+1.0%), with a cutoff of 420 eV. Its points began at r²SCAN+rVV10's, and it had no search of its own for other sites or paths.", "search": "The learned potential PET-MAD-S v1.6.0 and then PET-OMat-S v1.0.0, corrected to this case's 22 r²SCAN+rVV10 points, proposed the structures. From 9 unlike places it found 1 site and traced 2 paths between sites, and 2 exchanges with one surface atom, of which DFT followed the lowest if it came within about 0.6 eV of the hops. Every energy here is DFT's, but which sites a saddle joins, and the stability of each point in other directions, rest on that corrected potential.", "left_out": "The energies have no zero-point or thermal part, and no spin–orbit coupling. The cell is neutral, and the surface has no defects but those named."}, "known_errors": ["No measurement on a strained, capped, alloyed or partly covered metal was compared. Against 87 measured barriers on flat faces, mostly of metals, r²SCAN+rVV10's median error is 26% (0.08 eV), more often too high than too low, which misses our mark of 20%. Between cases that share an adatom or a substrate and differ by over 0.1 eV, it has the right order in 169 of 186 pairs, with a mean error of 47% of the mean difference. The measurements have errors too, and those of different laboratories sometimes differ severalfold. On the 67 that all three have, the median errors are 25% in r²SCAN+rVV10, 26% in PBEsol and 19% in RPBE.", "Against 26 measured adsorption energies of metal atoms, nearly all on metals, r²SCAN+rVV10's median error is 26% (0.53 eV; always guessing the measured median gives 15%), and it binds too strongly in 21. That misses our mark of 10%.", "A harder search from other starts, begun on another potential, was made for 24 random cases of this sort. It changed none of 31 barriers by over 0.03 eV, and 2 more had a value in only one of the searches. Rearranged structures are only met by chance, and it met one over 0.1 eV below the usual search's lowest in 1 of those cases. In one its lowest site was 1.6 eV (20%) higher.", "In 15 random cases on flat metals, two more layers with a finer k-mesh and more vacuum changed barriers by a mean of 0.01 eV (2% of their mean size) and at most 0.03 eV, and adsorption energies by a mean of 0.04 eV (1% or less of their mean size) and at most 0.14 eV. In 1 case the larger cell gave no barrier. In one more the two cells' lowest sites were unlike structures, 2.8 eV apart.", "In 11 random cases on flat metals, a wider cell changed barriers by a mean of 0.01 eV (3% of their mean size) and at most 0.07 eV, and adsorption energies by a mean of 0.04 eV (1% of their mean size) and at most 0.11 eV. In one more the two cells' lowest sites were unlike structures, 1.1 eV apart."], "meanings": "An adsorption energy is from the clean slab and the free atom, and is negative where the atom binds. A barrier for hopping is the highest saddle on the lowest route that was found from the adatom's lowest site to a copy of it, less that site's energy. A structure counts as rearranged, and not as a site, if an atom of the slab has left its place, or if the adatom lies over 2 Å below where it would touch the slab from above (by covalent radii). In an exchange the adatom takes a surface atom's place, and that atom becomes the adatom. Its barrier also counts from the lowest site.", "energies_eV": {"barrier for hopping, in the easiest direction": {"r²SCAN+rVV10": 0.451, "PBEsol": 0.587, "RPBE": 0.416}, "barrier for exchange with a surface atom": {"r²SCAN+rVV10": 0.962, "PBEsol": 0.665, "RPBE": 1.017}, "adsorption energy": {"r²SCAN+rVV10": -3.585, "PBEsol": -4.285, "RPBE": -2.882}, "energy after an exchange, from the adatom's lowest site": {"r²SCAN+rVV10": -1.607}}, "agreement_between_methods": ["The barrier for hopping spans 0.171 eV among these 3 methods, or 35% of their mean size.", "The adsorption energy spans 1.403 eV among these 3 methods, or 39% of their mean size.", "Of the easiest hop and exchange, the easiest hop is lower in r²SCAN+rVV10, PBEsol and RPBE.", "They agree on the sign of each energy that more than one of them gives."], "rates_per_second": {"about": "At 25, 100, 250 and 400 °C, for crossing one copy of that saddle from the site that its barrier counts from, by transition-state theory with no tunnelling or recrossing. Every method takes r²SCAN+rVV10's prefactors, which treat the adatom alone, on a held slab, as a quantum harmonic oscillator. The prefactors haven't been checked against measurements, and an error of 0.1 eV in a barrier changes a rate 49-fold at 25 °C and 5.6-fold at 400 °C.", "hopping, in the easiest direction": {"prefactor": "2.9e12, 2.9e12, 2.9e12, 2.9e12 (from vibrations of 2.5, 3.7 and 4.4 THz at the site, and 2.9 and 4.8 THz across the saddle)", "r²SCAN+rVV10": "7.0e4, 2.4e6, 1.3e8, 1.2e9", "PBEsol": "3.5e2, 3.5e4, 6.5e6, 1.2e8", "RPBE": "2.7e5, 7.1e6, 2.9e8, 2.2e9", "fastest_over_slowest": "7.8e2, 2.0e2, 44, 19"}, "exchange with a surface atom": {"prefactor": "2.9e12, 2.9e12, 2.9e12, 2.9e12 (assumed to be that for hopping in the easiest direction, so these rates may be tenfold off or more)", "r²SCAN+rVV10": "1.6e-4, 3.0e-1, 1.6e3, 1.8e5", "PBEsol": "1.7e1, 3.1e3, 1.1e6, 3.1e7", "RPBE": "1.9e-5, 5.4e-2, 4.7e2, 7.1e4", "fastest_over_slowest": "8.9e5, 5.7e4, 2.5e3, 4.3e2"}}, "routes_in_r²SCAN+rVV10": {"barrier for hopping, in the easiest direction": "Routes of this height span the whole plane. On the corrected potential one of them has 1 move, of 2.7 Å, and advances by (-0.9, 2.6) Å.", "barrier for exchange with a surface atom": "On the corrected potential the Pd atom that is pushed out ends 2.9 Å from where the adatom was, along [001]."}, "sites_and_saddles_in_r²SCAN+rVV10": {"lowest site": {"place": "a long bridge (the lattice's own site)", "nearest_neighbours_A": "2 Pd at 2.52, 1 Pd at 2.66, 1 Pd at 2.74", "height_over_the_clean_slab's_outermost_atom_A": 1.77, "most_displaced_atom_of_the_slab": "Pd, by 0.23 Å", "adatom's_Bader_charge_e": 0.21, "adatom's_Hirshfeld_moment_muB": 2.78, "cell's_moment_muB": 3.14, "change_in_the_work_function_eV": -0.16, "atoms_around_the_adatom_A": "Ru 0.00 0.00 0.00; Pd -0.99 -1.50 -1.77; Pd 1.08 1.44 -1.77; Pd -1.68 1.19 -1.68; Pd 1.72 -1.22 -1.74; Mo -0.35 0.25 -3.84"}, "saddle of the hop": {"energy_over_the_lowest_site_eV": 0.451, "place": "a short bridge", "nearest_neighbours_A": "2 Pd at 2.51", "height_over_the_clean_slab's_outermost_atom_A": 2.01, "most_displaced_atom_of_the_slab": "Pd, by 0.19 Å", "adatom's_Bader_charge_e": 0.18, "adatom's_Hirshfeld_moment_muB": 2.88, "cell's_moment_muB": 2.72, "change_in_the_work_function_eV": -0.25, "adatom's_rough_share_of_the_motion_along_the_path": 0.96, "atoms_around_the_adatom_A": "Ru 0.00 0.00 0.00; Pd -1.39 0.00 -2.09; Pd 1.43 -0.14 -2.05; Pd 0.49 2.35 -1.93; Pd -0.33 -2.49 -1.95; Pd -2.21 2.57 -2.01; Pd 2.38 -2.69 -1.99"}, "saddle of the exchange": {"energy_over_the_lowest_site_eV": 0.962, "nearest_neighbours_A": "1 Pd at 2.34, 1 Pd at 2.44, 2 Pd at 2.45, 1 Mo at 2.81", "height_over_the_clean_slab's_outermost_atom_A": 0.8, "most_displaced_atom_of_the_slab": "Pd, by 1.07 Å, with its neighbours 1 Ru at 2.34, 1 Pd at 2.46, 1 Pd at 2.55, 1 Pd at 2.56, 1 Mo at 2.58, 1 Mo at 2.74 Å", "adatom's_Bader_charge_e": 0.11, "adatom's_Hirshfeld_moment_muB": 1.91, "cell's_moment_muB": 2.27, "change_in_the_work_function_eV": 0.06, "adatom's_rough_share_of_the_motion_along_the_path": 0.68, "atoms_around_the_adatom_A": "Ru 0.00 0.00 0.00; Pd -1.13 -1.95 -0.64; Pd -1.83 1.43 -0.75; Pd 2.23 -0.68 -0.74; Pd 1.15 2.03 -0.75; Mo -0.33 0.55 -2.74; Mo 0.58 -1.94 -2.78; Pd -3.50 -0.99 -0.77; Mo 2.31 0.74 -2.94; Mo -2.21 -1.90 -2.99; Pd 0.00 -4.13 -0.66"}, "end of the exchange": {"energy_over_the_lowest_site_eV": -1.607, "nearest_neighbours_A": "1 Mo at 2.49, 1 Mo at 2.51, 1 Pd at 2.52, 1 Mo at 2.55, 1 Pd at 2.69, 2 Pd at 2.70, 1 Pd at 2.72", "height_over_the_clean_slab's_outermost_atom_A": -0.24, "most_displaced_atom_of_the_slab": "Pd, by 2.27 Å, with its neighbours 1 Ru at 2.52, 1 Pd at 2.66, 1 Pd at 2.74, 1 Pd at 2.83 Å", "place": "in the place of the atom that it pushed out", "adatom's_Bader_charge_e": -0.18, "adatom's_Hirshfeld_moment_muB": 0.0, "change_in_the_work_function_eV": -0.04, "atoms_around_the_adatom_A": "Ru 0.00 0.00 0.00; Mo 0.45 1.53 -1.91; Mo -1.35 -1.05 -1.83; Pd -0.86 -1.13 2.07; Mo 1.36 -1.06 -1.87; Pd -0.94 2.51 0.24; Pd 0.81 -2.55 0.29; Pd 2.68 -0.14 0.27; Pd -2.70 -0.13 0.30; Pd 1.79 2.44 0.26; Mo -2.30 1.50 -1.87; Pd -1.90 -2.75 0.24; Mo 3.15 1.48 -1.87; Mo -0.46 -3.62 -1.86; Mo -0.46 0.21 -4.08"}}, "clean_surface": {"work_function_eV": {"r²SCAN+rVV10": 4.49, "PBEsol": 4.59, "RPBE": 4.27}, "top_layer's_d_band_centre_from_the_Fermi_level_eV": {"r²SCAN+rVV10": {"Pd": -2.57}}}, "free_atom": {"moment_muB": {"r²SCAN+rVV10": 4.0, "PBEsol": 4.0, "RPBE": 4.0}}, "run_times": ["r²SCAN+rVV10 relaxation of a bulk metal in the DFT code (1 atoms): 9 s on 8 vCPUs (AMD EPYC).", "r²SCAN+rVV10 relaxation of a clean slab (64 atoms): 426 s on 16 vCPUs (AMD EPYC).", "search for sites and paths on the learned potential PET-MAD-S v1.6.0 (65 atoms): 343 s on 8 vCPUs (AMD EPYC).", "r²SCAN+rVV10 single points that steer the search in the DFT code, 5 runs (65 atoms): 174 to 246 s each on 16 vCPUs (AMD EPYC, Intel Xeon).", "search for sites and paths on the learned potential PET-OMat-S v1.0.0, corrected to the DFT points so far, 3 runs (65 atoms): 162 to 320 s each on 8 vCPUs (AMD EPYC, Intel Xeon).", "r²SCAN+rVV10 points that settle a minimum, and its search for lower states, in the DFT code, 2 runs (65 atoms): 329 to 721 s each on 16 vCPUs (AMD EPYC, Intel Xeon).", "r²SCAN+rVV10 points that settle a saddle, and its search for lower states, in the DFT code, 2 runs (65 atoms): 525 to 801 s each on 16 vCPUs (AMD EPYC, Intel Xeon).", "r²SCAN+rVV10 single point of a clean slab, with the search for lower states, in the DFT code (64 atoms): 349 s on 16 vCPUs (AMD EPYC).", "r²SCAN+rVV10 states of a free atom in the DFT code (1 atoms): 40 s on 8 vCPUs (AMD EPYC).", "r²SCAN+rVV10 single points for the adatom's vibrations in the DFT code, 2 runs (65 atoms): 1,003 to 1,054 s each on 16 vCPUs (Intel Xeon).", "PBEsol relaxation of a bulk metal in the DFT code (1 atoms): 7 s on 8 vCPUs (AMD EPYC).", "PBEsol relaxation of a clean slab, 2 runs (64 atoms): 30 to 202 s each on 16 vCPUs (AMD EPYC).", "PBEsol single point of a clean slab, with the search for lower states, in the DFT code (64 atoms): 196 s on 16 vCPUs (AMD EPYC).", "PBEsol states of a free atom in the DFT code (1 atoms): 14 s on 8 vCPUs (AMD EPYC).", "PBEsol points that settle a minimum, and its search for lower states, in the DFT code (65 atoms): 198 s on 16 vCPUs (AMD EPYC).", "PBEsol points that settle a saddle, and its search for lower states, in the DFT code, 2 runs (65 atoms): 425 to 831 s each on 16 vCPUs (AMD EPYC, Intel Xeon).", "RPBE relaxation of a bulk metal in the DFT code (1 atoms): 7 s on 8 vCPUs (AMD EPYC).", "RPBE relaxation of a clean slab, 2 runs (64 atoms): 27 to 210 s each on 16 vCPUs (AMD EPYC).", "RPBE single point of a clean slab, with the search for lower states, in the DFT code (64 atoms): 279 s on 16 vCPUs (AMD EPYC).", "RPBE states of a free atom in the DFT code (1 atoms): 16 s on 8 vCPUs (AMD EPYC).", "RPBE points that settle a minimum, and its search for lower states, in the DFT code (65 atoms): 231 s on 16 vCPUs (AMD EPYC).", "RPBE points that settle a saddle, and its search for lower states, in the DFT code, 2 runs (65 atoms): 272 to 339 s each on 16 vCPUs (AMD EPYC)."]}